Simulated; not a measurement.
{"formula": "Au4Sn", "space_group": "C2/m", "property": "orbital make-up of the electronic states", "method": {"name": "r²SCAN, with Löwdin's projections of the states", "program": "our DFT code", "known_error": "In our tests on 61 crystals, our DFT code and VASP agreed within 0.05 eV on a centre and 1 point on a share nine times in ten, but another choice of orbitals often changes a share by 10 to 60% of itself, and typically moves a centre by 0.1 eV, or by 0.3 for an early metal's d and 0.7 for a metal's p."}, "notes": ["Our DFT code projects the states on free atoms' orbitals, made orthogonal by Löwdin's method, and our own script averages over energy, so counts and shares are approximate.", "A shell's centre is the mean energy of the middle 80% of its filled states, over all its element's atoms, and its marks are the means around their 10% and 90% points. Its count includes its share of the bonds, so a formally empty shell has one too.", "Energies are from the Fermi level, and states are counted down to −12 eV, or −17 for Sn 5s and Sn 5p. A shell may have gaps between its marks, so its centre is a mean and needn't be a level. Weight in a distant band can pull a mark far out, and the centre too.", "Densities of states are of both spins, and are converged to about 5%, except beside narrow peaks and in dips. Those at the Fermi level are averaged over about 0.1 eV, so beside a steep edge they take in its tail.", "These states are calculated without spin–orbit coupling, which would split Au 5d and Sn 5p."], "caution": "Some of these results are doubtful; see the notes after them.", "structure": {"cell": {"a": 9.415, "b": 4.043, "c": 6.628, "beta": 132.2}, "sites": [["Au", "4i", 0.1949, 0, 0.7998], ["Au", "4i", 0.3932, 0, 0.5865], ["Sn", "2a", 0, 0, 0]], "relaxed_in": "r²SCAN", "starting_structure": "a calculated one from the Alexandria database"}, "values": {"filled_shells": {"Au 5d": {"electrons_per_atom": 9.7, "centre_eV": -4.63, "lower_mark_eV": -6.4, "upper_mark_eV": -2.8}, "Sn 5s": {"electrons_per_atom": 1.7, "centre_eV": -7.27, "lower_mark_eV": -10.2, "upper_mark_eV": -1.2}, "Sn 5p": {"electrons_per_atom": 2.8, "centre_eV": -4.42, "lower_mark_eV": -7.4, "upper_mark_eV": -0.8}}, "states_at_the_fermi_level_per_eV_per_atom": 0.28, "mean_states_per_eV_per_atom_in_ranges_from_the_fermi_level": {"−1.5 to 0 eV": 0.32, "−0.3 to 0 eV": 0.26, "0 to 0.3 eV": 0.32, "0 to 1.5 eV": 0.31}, "shares_at_the_fermi_level_percent": {"Sn 5p": 29, "Au 5d": 21, "Sn 5s": 7, "the rest": 43}, "states_at_the_fermi_level_per_eV_per_atom_of_its_element": {"Au 5d": 0.075, "Sn 5s": 0.1, "Sn 5p": 0.4}}, "ground_state": {"method": "r²SCAN", "program": "our DFT code", "energy_above_hull_meV_per_atom": 57, "magnetic_order": "none"}, "notes_on_the_results": {"notes": ["Within 1.5 eV of the Fermi level the density of states, per eV and atom and averaged over about 0.1 eV, is highest (0.40) at −1.25 eV. Within 1.5 eV of the Fermi level it is lowest (0.26) at −0.20 eV.", "The rest of the states lies in shells that aren't named, such as most elements' outer s, or in no orbital, as between the atoms. At the Fermi level it is so large that the named shells are a poor description. Most metals' empty p shells aren't projected on, so their neighbours' counts and shares take in part of that weight."]}, "run_times": {"this_property": ["Our DFT code, r²SCAN single point with density of states (5 atoms, 10×10×10 k-mesh, 19×19×19 k-mesh for the density of states): 39 s on 16 vCPUs (AMD EPYC)."]}}